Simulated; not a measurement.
{"formula": "Ba2Sr6Mg", "space_group": "P-6m2", "property": "Bader charges", "method": {"name": "r²SCAN, with Bader's analysis of the density", "program": "our DFT code", "known_error": "In our tests on over 100 crystals, our DFT code's and VASP's mean charges of an element differed by 0.01 e in the median, and by about 0.3 e at most, in perchlorates, where our DFT code's match a calculation with all the electrons."}, "notes": ["Sites are numbered by element in the order of the structure's list, and are given only where an element's atoms differ by 0.05 e or more.", "A Bader charge is not an oxidation state: in a salt it's usually smaller, and in an alloy it also counts how the atoms share the space.", "Our own script averages the atoms' charges, and gives any maximum of the density on a bond between two like atoms of a non-metal or metalloid to those atoms."], "caution": "Some of these results are doubtful; see the notes after them.", "values": {"mean_charges_e": null}, "structure": {"cell": {"a": 4.331, "c": 30.735}, "sites": [["Ba", "2g", 0, 0, 0.317], ["Sr", "2g", 0, 0, 0.0857], ["Sr", "2h", "1/3", "2/3", 0.1996], ["Sr", "2h", "1/3", "2/3", 0.434], ["Mg", "1c", "1/3", "2/3", 0]], "relaxed_in": "r²SCAN", "starting_structure": "a calculated one from the Alexandria database"}, "ground_state": {"method": "r²SCAN", "program": "our DFT code", "energy_above_hull_meV_per_atom": 72, "magnetic_order": "ferromagnetic"}, "notes_on_the_results": {"notes": ["A run for this analysis departs from the ground state's: a moment differs by 0.37 μB. So one of the two isn't converged, or they are in different states. For that reason its figures, which follow, don't count as the crystal's values.", "Bader charges, in e, as each element's mean: Ba +0.13, Sr +0.30 and Mg −1.44.", "The density has maxima away from the nuclei, whose 0.64 electrons per formula unit belong to no atom.", "Where an element's atoms differ, their charges by site are: Sr1 +0.74, Sr2 +0.04 to +0.27 and Sr3 −0.03 to +0.05.", "The atoms' regions have mean volumes, in Å³, of: Ba 57.0, Sr 51.1 and Mg 64.0. They leave out 3% of the cell, where the density is under 0.001 electrons per bohr³ or belongs to no atom.", "The remaining notes are on the crystal's structure and ground state.", "DFT often gives a metal weak moments that the real one lacks, so this one's may not be real.", "In its magnetic order, a distortion shifts atoms by up to 0.02 Å, which is averaged out in the structure that is given."]}, "run_times": {"this_property": ["Our DFT code, r²SCAN single point with Bader charges (9 atoms, 288 k-points, spin-polarised): 23 min on 16 vCPUs (Intel Xeon)."]}}